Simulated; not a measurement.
{"formula": "Cu2MgSnS4", "space_group": "I-42m", "property": "Seebeck coefficient against doping and temperature", "of": {"carriers": "electrons"}, "method": {"name": "Boltzmann equation at a constant relaxation time, on r²SCAN's bands with spin–orbit coupling", "program": "The DFT code and BoltzTraP2 26.3.1", "known_error": "In our tests on 18 doped crystals with gaps under 1 eV in r²SCAN, it missed 76 measured coefficients by 24 μV/K in the median, and nine in ten by under 100."}, "notes": ["BoltzTraP2 interpolated the bands from 163 k-points that symmetry leaves distinct, and misses further points near the edges by about 3 meV.", "The undoped values hang on the gap, and the coefficient above all on the assumption that electrons and holes have the same relaxation time. At 300 K they hold only for a perfect crystal, since a real one's defects can outnumber so few carriers. At 300 K the coefficient can be tens of μV/K off, since the sums count no state over 18 kT from the Fermi level.", "Each mass is that of one parabolic band with as many electrons and the same conductivity or Seebeck coefficient. Those are of the electrons alone, and count the undoped crystal's own among them.", "The values without an axis are for grains of all orientations side by side.", "While one sign of carrier conducts, the coefficient depends on how the relaxation time changes with energy, and not on its length. The second set of values has scattering in proportion to the density of states, which in doped crystals missed measurements by more, nearly always falling short, and sometimes had the wrong sign.", "Doping only moves the Fermi level in the static crystal's bands, which is crude at 10²¹ per cm³. Phonon drag and polarons are left out, and whether the crystal can be so doped or so heated isn't calculated.", "The remaining notes are on the crystal's structure and ground state.", "r²SCAN puts Cu's and Ag's filled d levels too high, so such a compound's gap is typically 0.6 to 1.1 eV too narrow, and can close."], "caution": "Some of these results are doubtful; see the notes after them.", "structure": {"cell": {"a": 5.523, "c": 10.813}, "sites": [["Cu", "4d", 0, 0.5, 0.25], ["Mg", "2a", 0, 0, 0], ["Sn", "2b", 0, 0, 0.5], ["S", "8i", 0.2484, 0.2484, 0.3641]], "relaxed_in": "r²SCAN", "starting_structure": "a calculated one, made by putting other elements into a structure from the Materials Project or the Crystallography Open Database and relaxing it with the learned potential PET-OMat"}, "values": {"net_doping_per_cm3": [1e+18, 1e+19, 1e+20, 1e+21], "seebeck_coefficient_microvolt_per_K": {"300 K": [-274, -110, -34, null], "600 K": [-368, -189, -73, null], "900 K": [-260, -246, -119, null]}, "seebeck_coefficient_with_scattering_by_density_of_states_microvolt_per_K": {"300 K": [-215, -62, -2, null], "600 K": [-303, -123, -8, null], "900 K": [-290, -170, -25, null]}, "seebeck_coefficient_by_axis_microvolt_per_K": {"a": {"300 K": [-274, -110, -35, null], "600 K": [-368, -190, -76, null], "900 K": [-248, -248, -126, null]}, "c": {"300 K": [-273, -110, -33, null], "600 K": [-368, -188, -67, null], "900 K": [-282, -241, -105, null]}}, "conductivity_over_relaxation_time_1e18_per_ohm_m_s": {"300 K": [0.14, 1.3, 7.9, null], "600 K": [0.12, 1.1, 7.5, null], "900 K": [0.25, 0.97, 6.7, null]}, "conductivity_over_relaxation_time_by_axis_1e18_per_ohm_m_s": {"a": {"300 K": [0.14, 1.2, 7.9, null], "600 K": [0.12, 1.1, 7.5, null], "900 K": [0.25, 0.96, 6.8, null]}, "c": {"300 K": [0.15, 1.3, 8.0, null], "600 K": [0.12, 1.1, 7.5, null], "900 K": [0.24, 0.98, 6.5, null]}}, "undoped_seebeck_coefficient_microvolt_per_K": {"300 K": -718, "600 K": -331, "900 K": -209}, "undoped_seebeck_coefficient_with_scattering_by_density_of_states_microvolt_per_K": {"300 K": -997, "600 K": -488, "900 K": -312}, "undoped_seebeck_coefficient_by_axis_microvolt_per_K": {"a": {"300 K": -669, "600 K": -306, "900 K": -190}, "c": {"300 K": -817, "600 K": -380, "900 K": -248}}, "undoped_conductivity_over_relaxation_time_1e18_per_ohm_m_s": {"300 K": 1.4e-05, "600 K": 0.015, "900 K": 0.2}, "undoped_conductivity_over_relaxation_time_by_axis_1e18_per_ohm_m_s": {"a": {"300 K": 1.4e-05, "600 K": 0.015, "900 K": 0.2}, "c": {"300 K": 1.4e-05, "600 K": 0.015, "900 K": 0.2}}, "undoped_carriers_of_each_sign_per_cm3": {"300 K": 84000000000000.0, "600 K": 1.1e+17, "900 K": 1.7e+18}, "fermi_level_above_the_conduction_band_bottom_eV": {"300 K": [-0.01, 0.08, 0.31, null], "600 K": [-0.09, 0.05, 0.29, null], "900 K": [-0.14, -0.01, 0.25, null]}, "conductivity_mass_in_electron_masses": {"300 K": [0.2, 0.22, 0.36, null], "600 K": [0.24, 0.25, 0.38, null], "900 K": [0.29, 0.3, 0.42, null]}, "seebeck_mass_in_electron_masses": {"300 K": [0.18, 0.19, 0.24, null], "600 K": [0.19, 0.2, 0.27, null], "900 K": [0.22, 0.23, 0.32, null]}, "highest_power_factor_over_relaxation_time_1e10_W_per_m_K2_s": {"300 K": 2.2, "600 K": 8.5, "900 K": 17}, "doping_at_that_power_factor_per_cm3": {"300 K": 3e+20, "600 K": 4e+20, "900 K": 6e+20}, "seebeck_coefficient_at_that_power_factor_microvolt_per_K": {"300 K": -35, "600 K": -67, "900 K": -91}, "with_a_coefficient_of_at_least_100_microvolt_per_K": {"highest_power_factor_over_relaxation_time_1e10_W_per_m_K2_s": {"300 K": 1.6, "600 K": 4.3, "900 K": 12}, "doping_at_that_power_factor_per_cm3": {"300 K": 7e+18, "600 K": 2e+19, "900 K": 2e+20}, "seebeck_coefficient_at_that_power_factor_microvolt_per_K": {"300 K": -135, "600 K": -132, "900 K": -100}}, "gap_of_these_bands_eV": 0.6}, "ground_state": {"method": "r²SCAN", "program": "dft", "energy_above_hull_meV_per_atom": 19, "magnetic_order": "none"}, "notes_on_the_results": {"notes": ["The undoped crystal's own electrons and holes change the coefficient by 10 μV/K or more up to 10¹⁸ per cm³ at 900 K, and the second set's often at heavier doping and lower temperature too. Those values hang on the gap, and on giving electrons and holes the same relaxation time. r²SCAN usually makes a gap too narrow. HSE06 gives these bands a gap of 1.47 eV.", "The bands have a gap of 0.60 eV, against a gap of 0.62 eV without spin–orbit coupling.", "Within 0.3 eV of their bottom, the conduction bands have minima at Γ (one valley).", "A null Seebeck coefficient at one doping is where the Fermi level would lie over 0.5 eV beyond the gap, which wasn't calculated.", "The highest power factor is sought among the dopings of 10¹⁷ to 10²¹ per cm³ that give the coefficient the carriers' own sign, and leave the Fermi level within 0.5 eV of the gap. At 300, 600 and 900 K it is still rising at one of those limits. At 300, 600 and 900 K its coefficient is under 100 μV/K in size, so the carriers' own conduction of heat would leave a poor thermoelectric."]}, "run_times": {"this_property": ["r²SCAN+SOC single point with band energies, 3 runs (8 atoms, 147 k-points): from 16 s (bands at 30 k-points) to 26 s (bands at 91 k-points) on 16 vCPUs, summing to 63 s.", "r²SCAN+SOC single point with band energies (8 atoms, 147 k-points, bands at 3 k-points): 23 s on 4 vCPUs (AMD EPYC).", "BoltzTraP2, band interpolation and Boltzmann transport (8 atoms, 12 bands, 163 irreducible k-points): 11 s on 4 vCPUs (Intel Xeon).", "BoltzTraP2, band interpolation and search for valleys (8 atoms, 12 bands, 163 irreducible k-points): 9 s on 4 vCPUs (Intel Xeon).", "Together these used 20 vCPU-minutes."]}}